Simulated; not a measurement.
{"formula": "Sr", "space_group": "Fm-3m", "property": "relaxed structure and ground state", "method": {"name": "r²SCAN0", "program": "dft", "in_general": "The crystal is relaxed with density functional theory in a plane-wave PAW code, using r²SCAN0, a hybrid of r²SCAN with a quarter of exact exchange, with spin. DFT starts from a learned potential's guess (PET-MAD or PET-OMat) where that lies near the starting structure, and from the starting structure too where the guess goes far. A few collinear magnetic orders are tried wherever a moment survives, and the relaxation keeps the starting symmetry unless such an order lowers it. All this is at 0 K, for perfectly ordered crystals, without zero-point energy, spin–orbit coupling, a Hubbard U or long-range dispersion forces. Here r²SCAN relaxes each crystal first and searches its magnetic orders. r²SCAN0 then relaxes it again on a coarser k-mesh, and its energy is corrected to the usual mesh by the change that r²SCAN shows between the two. In HSE06, where we tested it, that leaves an error of about 2 meV per atom in an insulator, and up to 20 in a metal. Where both functionals give a crystal no moments and a gap of over 0.15 eV, and r²SCAN shows that the coarser mesh displaces its structure, that is corrected in the same way."}, "notes": ["r²SCAN0 began from r²SCAN's result, and ran on a coarser k-mesh. Its energy is corrected to the usual mesh by the change that r²SCAN shows between the two, which in a metal leaves it uncertain by 5 to 20 meV per atom."], "values": {"volume_Å3_per_atom": 58.26, "density_g_per_cm3": 2.5, "formation_energy_eV_per_atom": 0.0, "band_gap_eV": 0.0, "magnetic_order": "ferromagnetic", "net_spin_moment_μB_per_formula_unit": 0.16, "largest_atomic_spin_moment_μB": 0.04}, "structure": {"cell": {"a": 6.154}, "sites": [["Sr", "4a", 0, 0, 0]], "relaxed_in": "r²SCAN0", "starting_structure": "a measured one from the Crystallography Open Database", "before_relaxation": {"space_group": "Fm-3m", "cell": {"a": 6.085}, "sites": [["Sr", "4a", 0, 0, 0]]}}, "measured": ["Measured at an unlisted temperature: a = 6.085 Å (Wyckoff, Crystal Structures, volume 1, 1963; COD 9008484). The relaxed volume is 3.4% larger."], "notes_on_the_results": {"notes": ["Relaxed Sr: space group Fm-3m, 1 atom in the primitive cell, 58.26 Å³ per atom, 2.50 g/cm³", "Neighbours: Sr has 12 Sr at 4.35 Å [cuboctahedron].", "Formation energy: 0.000 eV per atom, from fcc Sr (space group Fm-3m, ferromagnetic in the lowest state that our search found in r²SCAN0, unlike the real metal).", "Magnetism: ferromagnetic, with a net moment of 0.16 μB per formula unit (μ₀M = 0.033 T). The moments within atomic spheres, whose radii are about 0.4 of each atom's shortest bond and so grow with it, are Sr 0.04 μB. This order is the lowest that a search in r²SCAN found from two collinear starts. In r²SCAN itself, the best order with opposed spins lies 8.7 meV per Sr above parallel spins.", "r²SCAN had relaxed the crystal to 57.20 Å³ per atom.", "Band gap (r²SCAN0): none, so it is a metal."]}, "run_times": {"this_calculation": ["r²SCAN single point, 5 runs (1 atom): from 4 s (1,024 k-points, light settings) to 13 s (15×15×15 k-mesh, spin-polarised) on 4 vCPUs, summing to 35 s.", "r²SCAN relaxation, 4 runs (1 atom): from 8 s (15×15×15 k-mesh, 4 steps) to 16 s (15×15×15 k-mesh, spin-polarised, 2 steps) on 4 vCPUs (Intel Xeon), summing to 50 s.", "r²SCAN0 single point, 2 runs (1 atom, 9×9×9 k-mesh): 16 s and 35 s (spin-polarised) on 16 vCPUs (AMD EPYC).", "r²SCAN0 relaxation (1 atom, 9×9×9 k-mesh, spin-polarised, 4 steps): 59 s on 16 vCPUs (AMD EPYC).", "Together these used 35 vCPU-minutes."]}}